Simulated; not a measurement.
{"formula": "YMgPt", "space_group": "Pnma", "property": "Bader charges", "method": {"name": "r²SCAN, with Bader's analysis of the density", "program": "our DFT code", "known_error": "In our tests on over 100 crystals, our DFT code's and VASP's mean charges of an element differed by 0.01 e in the median, and by about 0.3 e at most, in perchlorates, where our DFT code's match a calculation with all the electrons."}, "notes": ["A Bader charge is not an oxidation state: in a salt it's usually smaller, and in an alloy it also counts how the atoms share the space.", "Our own script averages the atoms' charges, and gives any maximum of the density on a bond between two like atoms of a non-metal or metalloid to those atoms.", "Electrons between the atoms, as in an electride, count as an atom's unless the density has a maximum there.", "The values leave out spin–orbit coupling."], "values": {"mean_charges_e": {"Y": 1.68, "Mg": 1.46, "Pt": -3.14}, "mean_basin_volumes_Å3": {"Y": 16.2, "Mg": 6.9, "Pt": 40.5}}, "structure": {"cell": {"a": 7.083, "b": 4.201, "c": 8.555}, "sites": [["Y", "4c", 0.04, 0.25, 0.1761], ["Mg", "4c", 0.134, 0.25, 0.5597], ["Pt", "4c", 0.2487, 0.25, 0.8742]], "relaxed_in": "r²SCAN", "starting_structure": "a calculated one from the Alexandria database"}, "ground_state": {"method": "r²SCAN", "program": "our DFT code", "energy_above_hull_meV_per_atom": 0, "magnetic_order": "none"}, "run_times": {"this_property": ["Our DFT code, r²SCAN single point with Bader charges (12 atoms, 360 k-points): 14 s on 16 vCPUs (AMD EPYC)."]}}